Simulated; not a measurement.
{"formula": "Sc4Co2NiGa", "space_group": "R-3m", "property": "plasma frequency and Fermi velocity", "method": {"name": "r²SCAN", "program": "The DFT code and BoltzTraP2 26.3.1", "known_error": "In our tests on 28 metals, its plasma frequencies missed the measured ones by 13% in the median and were mostly too high, most of all in the magnets Fe and FeSn, at 1.7 and 2.6 times the measured."}, "notes": ["BoltzTraP2 interpolated the bands from 396 irreducible k-points. The sums over the Fermi surface are at 300 K, without spin–orbit coupling. The plasma frequency is Drude's, unscreened. All electrons are taken to have one mean free path λ, which isn't calculated. Correlations that make electrons heavier are left out.", "These are the figures of the magnetic order that is given, and can change much with that order.", "The remaining notes are on the crystal's structure and ground state.", "r²SCAN puts the magnetic metals Cr, Fe and Co too low in energy beside many of their compounds, so one that has been made can seem unstable, most of all where that element is among its competing phases.", "r²SCAN can give a metal moments that are too large, or that the real one lacks, and can choose the wrong order."], "values": {"plasma_frequency_eV": 3.6, "rms_fermi_velocity_1e5_m_per_s": 4.58, "resistivity_times_mean_free_path_1e-16_ohm_m2": 19.3, "lowest_plasma_frequency_eV": 3.39, "highest_plasma_frequency_eV": 3.7, "resistivity_times_mean_free_path_along_best_axis_1e-16_ohm_m2": 17.6, "resistivity_times_mean_free_path_along_worst_axis_1e-16_ohm_m2": 23.9, "spin_polarisation_of_current_percent": 63}, "structure": {"cell": {"a": 4.537, "c": 22.268}, "sites": [["Sc", "6c", 0, 0, 0.1215], ["Sc", "6c", 0, 0, 0.3723], ["Co", "6c", 0, 0, 0.2485], ["Ni", "3a", 0, 0, 0], ["Ga", "3b", 0, 0, 0.5]], "relaxed_in": "r²SCAN", "starting_structure": "a calculated one from the Alexandria database"}, "ground_state": {"method": "r²SCAN", "program": "dft", "energy_above_hull_meV_per_atom": 18, "magnetic_order": "ferromagnetic"}, "notes_on_the_results": {"notes": ["The plasma frequency is 3.70 eV in the ab plane and 3.39 along c, with a root mean square of 3.60.", "The resistivity times λ is 17.6 × 10⁻¹⁶ Ω m² in the ab plane and 23.9 along c, with a harmonic mean of 19.3.", "The mean plasma frequency is 3.24 eV for the majority spin and 1.55 eV for the minority spin, which add in squares. In these sums the two spins have 0.19 and 0.20 states per eV and atom, with root-mean-square velocities of 5.87 and 2.78 × 10⁵ m/s. With one relaxation time, the current's spin polarisation is 63%, in favour of the majority spin."]}, "run_times": {"this_property": ["r²SCAN single point with band energies, 5 runs (8 atoms, 864 k-points, spin-polarised): from 17 s (bands at 58 k-points) to 24 s (bands at 320 k-points) on 16 vCPUs (AMD EPYC), summing to 1.8 min.", "BoltzTraP2, band interpolation and Boltzmann transport, 3 runs (8 atoms, 9 bands): from 7 s (58 irreducible k-points) to 7 s (396 irreducible k-points) on 4 vCPUs (AMD EPYC), summing to 21 s.", "Together these used 30 vCPU-minutes."]}}